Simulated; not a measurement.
{"formula": "MgCoIn4", "space_group": "Pmma", "property": "a calculation that gave no result", "of": {"calculation": "the spins' linear response", "settings": {"transition": "Néel", "functional": "r2SCAN"}}, "method": {"name": "the spins' linear response, for the crystal as relaxed in r²SCAN", "program": "dft"}, "notes": ["The remaining notes are on the crystal's structure and ground state.", "r²SCAN puts the magnetic metals Cr, Fe and Co too low in energy beside many of their compounds, so one that has been made can seem unstable, most of all where that element is among its competing phases."], "caution": "The crystal's structure or ground state is in some doubt; see the notes after the results.", "structure": {"cell": {"a": 8.752, "b": 4.102, "c": 7.085}, "sites": [["Mg", "2e", 0.25, 0, 0.4331], ["Co", "2e", 0.25, 0, 0.8092], ["In", "2a", 0, 0, 0], ["In", "2f", 0.25, 0.5, 0.0876], ["In", "4j", 0.0726, 0.5, 0.6845]], "relaxed_in": "r²SCAN", "starting_structure": "a guess, made by putting other elements into a known structure and scaling its cell"}, "ground_state": {"method": "r²SCAN", "program": "dft", "energy_above_hull_meV_per_atom": 61, "magnetic_order": "antiferromagnetic", "kind_of_order_is_decided_in_this_method": false}, "notes_on_the_results": {"notes": ["The calculation in r²SCAN gave no ordering temperature. On the response's finer mesh some of its spins lose over half of their moment, which makes it another magnetic state, so there are no values.", "The remaining notes are on the crystal's structure and ground state.", "The magnetic order is undecided, since the lowest states are too close to rank with confidence. Only some starts reach its moments, and DFT often gives such a metal moments that the real one lacks, so this one's may not be real."]}, "run_times": {"this_calculation": ["r²SCAN single point (12 atoms, 60 k-points, spin-polarised, light settings): 30 s on 4 vCPUs (Intel Xeon).", "r²SCAN single point with exchange couplings (12 atoms, 432 k-points, spin-polarised): 31 min on 16 vCPUs (Intel Xeon).", "Together these used 8.4 vCPU-hours."]}}